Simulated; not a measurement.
{"series": "Reduction of M(III) with 1 × 1-hydroxyethane-1,1-diphosphonate, at a net charge of +1, to M(II), with no proton", "what_changes": "the element M", "about": "These values are gathered from the members' own records, and the series may have further members that aren't given here. A pair of members is compared in the methods that have both. The methods disagree on it if two put it in opposite orders, each by more than any stated margin, and it's otherwise too close to tell if one is within that margin. Signs are counted likewise. A percentage is null where the mean size is within the margin. Agreement between methods doesn't show that they're right.", "quantities": [{"quantity": "standard potential against the hydrogen electrode, in V, with 12 outer waters", "methods_and_checks": ["Single points in def2-TZVPD and SMD water, with any CCSD(T) in a local approximation (DLPNO) and near its basis limit, on B3LYP-D4's structures and vibrations of the lowest forms that a learned potential proposed, at 25 °C. Any CCSD(T) has ωB97M-V's outer waters. All methods share their arrangements, which scatter by about 6 kJ/mol a solute, so small differences between members may be chance. Against 76 potentials that were measured, or follow from measured constants, ωB97M-V's values with 12 outer waters were 0.20 V off on average (34% of their mean size), with a mean error of +0.12. The other methods' average misses were: PBE0-D3(BJ) 0.19, r²SCAN-D4 0.31, CCSD(T) 0.08 (on 12). Between like-charged cases that differ only in the ion or the ligand, the 104 changes were off by 35% of their measured mean size, and 96% of the 83 of 0.2 V or more had the right sign. Within one oxidation state, the 46 changes were off by 14% of their measured mean size, and 100% of the 35 of 0.2 V or more had the right sign. The check of ωB97M-V, whose marks were 0.3 V, 50% and 85%, was passed."], "members": [{"member": "Fe", "note": "[Fe(C₂H₆O₇P₂)(H₂O)₅]⁺ + e⁻ ⇌ [Fe(C₂H₆O₇P₂)(H₂O)₄] + H₂O.", "ωB97M-V": 0.96, "PBE0-D3(BJ)": 0.83, "r²SCAN-D4": 0.32}, {"member": "Co", "note": "[Co(C₂H₆O₇P₂)(H₂O)₄]⁺ + e⁻ ⇌ [Co(C₂H₆O₇P₂)(H₂O)₄].", "ωB97M-V": 1.88, "PBE0-D3(BJ)": 2.06, "r²SCAN-D4": 1.15}, {"member": "Ru", "note": "[Ru(C₂H₆O₇P₂)(H₂O)₄]⁺ + e⁻ ⇌ [Ru(C₂H₆O₇P₂)(H₂O)₄].", "ωB97M-V": 0.16, "PBE0-D3(BJ)": -0.11, "r²SCAN-D4": -0.38}], "agreement": {"margin": 0.05, "all methods": {"on_each_member's_sign": {"agree": 2, "disagree": 1}, "on_each_pair's_order": {"agree": 3, "disagree": 0}}, "PBE0-D3(BJ) against ωB97M-V": {"on_each_member's_sign": {"agree": 2, "disagree": 1}, "on_each_pair's_order": {"agree": 3, "disagree": 0}, "mean_difference": -0.0733, "mean_absolute_difference_as_percent_of_the_mean_size": 19.3, "mean_absolute_difference_in_changes_between_members_as_percent_of_their_mean_size": 26.2}, "r²SCAN-D4 against ωB97M-V": {"on_each_member's_sign": {"agree": 2, "disagree": 1}, "on_each_pair's_order": {"agree": 3, "disagree": 0}, "mean_difference": -0.637, "mean_absolute_difference_as_percent_of_the_mean_size": 63.7, "mean_absolute_difference_in_changes_between_members_as_percent_of_their_mean_size": 11.0}}}, {"quantity": "standard potential against the hydrogen electrode, in V, with no outer waters", "methods_and_checks": ["Single points in def2-TZVPD and SMD water, with any CCSD(T) in a local approximation (DLPNO) and near its basis limit, on B3LYP-D4's structures and vibrations of the lowest forms that a learned potential proposed, at 25 °C. Each species' form was chosen by ωB97M-V, allowing for outer waters, and so needn't be its lowest without them, or in another method. Against 76 potentials that were measured, or follow from measured constants, ωB97M-V's values with no outer waters were 0.47 V off on average (83% of their mean size), with a mean error of +0.43. The other methods' average misses were: PBE0-D3(BJ) 0.36, r²SCAN-D4 0.27, LC-ωPBE-D3(BJ) 0.44, CCSD(T) 0.29 (on 12). Between like-charged cases that differ only in the ion or the ligand, the 104 changes were off by 29% of their measured mean size, and 99% of the 83 of 0.2 V or more had the right sign. Within one oxidation state, the 46 changes were off by 18% of their measured mean size, and 100% of the 35 of 0.2 V or more had the right sign. The check of ωB97M-V, whose marks were 0.3 V, 50% and 85%, was missed."], "members": [{"member": "Fe", "note": "[Fe(C₂H₇O₇P₂)(OH)(H₂O)₄]⁺ + e⁻ ⇌ [Fe(C₂H₆O₇P₂)(H₂O)₄] + H₂O.", "ωB97M-V": 1.43, "PBE0-D3(BJ)": 1.04, "r²SCAN-D4": 0.52, "LC-ωPBE-D3(BJ)": 1.38}, {"member": "Co", "note": "[Co(C₂H₆O₇P₂)(H₂O)₄]⁺ + e⁻ ⇌ [Co(C₂H₆O₇P₂)(H₂O)₄].", "ωB97M-V": 2.12, "PBE0-D3(BJ)": 2.08, "r²SCAN-D4": 1.23, "LC-ωPBE-D3(BJ)": 1.94}, {"member": "Ru", "note": "[Ru(C₂H₆O₇P₂)(H₂O)₄]⁺ + e⁻ ⇌ [Ru(C₂H₆O₇P₂)(H₂O)₄].", "ωB97M-V": 0.5, "PBE0-D3(BJ)": 0.07, "r²SCAN-D4": -0.17, "LC-ωPBE-D3(BJ)": 0.13}], "agreement": {"margin": 0.05, "all methods": {"on_each_member's_sign": {"agree": 2, "disagree": 1}, "on_each_pair's_order": {"agree": 3, "disagree": 0}}, "PBE0-D3(BJ) against ωB97M-V": {"on_each_member's_sign": {"agree": 3, "disagree": 0}, "on_each_pair's_order": {"agree": 3, "disagree": 0}, "mean_difference": -0.287, "mean_absolute_difference_as_percent_of_the_mean_size": 21.2, "mean_absolute_difference_in_changes_between_members_as_percent_of_their_mean_size": 24.1}, "r²SCAN-D4 against ωB97M-V": {"on_each_member's_sign": {"agree": 2, "disagree": 1}, "on_each_pair's_order": {"agree": 3, "disagree": 0}, "mean_difference": -0.823, "mean_absolute_difference_as_percent_of_the_mean_size": 61.0, "mean_absolute_difference_in_changes_between_members_as_percent_of_their_mean_size": 14.8}, "LC-ωPBE-D3(BJ) against ωB97M-V": {"on_each_member's_sign": {"agree": 3, "disagree": 0}, "on_each_pair's_order": {"agree": 3, "disagree": 0}, "mean_difference": -0.2, "mean_absolute_difference_as_percent_of_the_mean_size": 14.8, "mean_absolute_difference_in_changes_between_members_as_percent_of_their_mean_size": 19.8}}}]}